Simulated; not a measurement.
{"formula": "La4ZrP5", "space_group": "I4", "property": "plasma frequency and Fermi velocity", "method": {"name": "r²SCAN+rVV10", "program": "The DFT code and BoltzTraP2 26.3.1", "known_error": "In our tests on 28 metals, its plasma frequencies missed the measured ones by 13% in the median and were mostly too high, most of all in the magnets Fe and FeSn, at 1.7 and 2.6 times the measured."}, "notes": ["BoltzTraP2 interpolated the bands from 352 irreducible k-points. The sums over the Fermi surface are at 300 K, without spin–orbit coupling. The plasma frequency is Drude's, unscreened. All electrons are taken to have one mean free path λ, which isn't calculated. Correlations that make electrons heavier are left out."], "structure": {"cell": {"a": 9.275, "c": 5.919}, "sites": [["La", "8c", 0.0966, 0.2996, 0], ["Zr", "2a", 0, 0, 0.4827], ["P", "2a", 0, 0, 0.0172], ["P", "8c", 0.0937, 0.28, 0.4992]], "relaxed_in": "r²SCAN+rVV10", "starting_structure": "a calculated one from the Alexandria database"}, "values": {"plasma_frequency_eV": 2.84, "rms_fermi_velocity_1e5_m_per_s": 5.9, "resistivity_times_mean_free_path_1e-16_ohm_m2": 36.3, "lowest_plasma_frequency_eV": 2.77, "highest_plasma_frequency_eV": 2.97, "resistivity_times_mean_free_path_along_best_axis_1e-16_ohm_m2": 33.0, "resistivity_times_mean_free_path_along_worst_axis_1e-16_ohm_m2": 38.2}, "ground_state": {"method": "r²SCAN+rVV10", "program": "dft", "energy_above_hull_meV_per_atom": 61, "magnetic_order": "none"}, "notes_on_the_results": {"notes": ["The plasma frequency is 2.77 eV in the ab plane and 2.97 along c, with a root mean square of 2.84. On their own k-mesh, these sums have 0.23 states per eV and atom at the Fermi level.", "The resistivity times λ is 38.2 × 10⁻¹⁶ Ω m² in the ab plane and 33.0 along c, with a harmonic mean of 36.3."]}, "run_times": {"this_property": ["r²SCAN+rVV10 single point with band energies, 5 runs (10 atoms, 180 k-points): from 8 s (bands at 50 k-points) to 42 s (bands at 320 k-points) on 16 vCPUs (AMD EPYC), summing to 2.2 min.", "BoltzTraP2, band interpolation and Boltzmann transport, 3 runs (10 atoms, 5 bands): from 3 s (125 irreducible k-points) to 4 s (50 irreducible k-points) on 4 vCPUs (Intel Xeon), summing to 10 s.", "Together these used 36 vCPU-minutes."]}}